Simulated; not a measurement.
{"material": "amorphous SiO₂/largely crystalline HfO₂ with an oxide layer of 75% Zr and 25% Ga", "family": "dipole layers between amorphous silica and largely crystalline hafnia", "design": {"dopant": "Ga", "codopant": "Zr", "share": 75}, "added_cations_1e14_per_cm2": {"Ga": 1.81, "Zr": 5.44}, "method": "Learned potentials made this structure. NEP89 quenched the two films, and PET-MAD relaxed them, and then, with every mass set to 25 u, melted the middle of the stack at 5000 K, held it at 3200 K for 4.5 ps, cooled it to 1400 K in 9 ps and then to 100 K, and relaxed it. r²SCAN at 500 eV (PAW, Γ point, dipole correction) then relaxed it for up to 12 steps, towards 0.12 eV/Å. Atoms tagged 0 stayed where the potentials put them, and those tagged 2 moved as one body. The undoped stacks' and crystalline oxides' values were calculated beforehand in the DFT code, with the same PAW files. A threshold shift is the vacuum step of a blank, which is the same stack with a layer of HfO₂, less this stack's.", "check_against_measurements": "This method missed its check: for six elements, differences between mean shifts were 0.32 V off, where 0.25 was allowed and predicting no change gives 0.44. That supports a large change's direction, and not its size. The other quantities are unchecked. No measured shift was compared for Ga. No measured shift was compared for Zr.", "limits": "There is no silicon channel, gate metal or fixed charge, and the layer was put at the interface by hand. The potentials have no explicit long-range electrostatics. PET-MAD's energies favour large dipoles more than r²SCAN's do, so it probably exaggerates differences between layers. The slab's free faces can set its gap. The melt's height is fixed by an assumed volume for each oxide, which the added thickness mostly repeats.", "note": "This is one small glass. Its step scatters from glass to glass by 0.6 to 1.2 V, depending on the layer, so only the mean of many is a prediction. A state's shares are as the DFT code divides it among the atoms, and another division would give other shares.", "zero_of_the_shifts": "The blank only adds HfO₂ to HfO₂, which should shift nothing, yet its vacuum step lies 0.26 ± 0.05 V from that of the stack with no layer, for an unknown cause. So the zero of these shifts is unsure by about that much, and those from the blank were mostly more negative than the measured ones. This layer's mean shift is negative from the blank and positive from the stack with no layer, so the calculation doesn't show which way it moves a threshold.", "threshold_shift_of_all_cells_V": {"mean": -0.152, "standard_error": 0.068, "cells": 128, "mean_from_the_stack_with_no_layer": 0.113}, "r2SCAN": {"vacuum_step_hafnia_less_silica_eV": -0.889, "slab_gap_eV": 4.321, "highest_filled_state_shares": {"Si": 0.0, "O": 0.95, "Hf": 0.05, "Ga": 0.0, "Zr": 0.0}, "lowest_empty_state_shares": {"Si": 0.01, "O": 0.49, "Hf": 0.41, "Ga": 0.03, "Zr": 0.06}, "threshold_shift_V": -0.484, "largest_force_left_eV_per_angstrom": 0.11, "dopants": {"Ga": {"effective_coordination_number": 3.72, "oxygen_bond_angstrom": 1.838, "share_of_its_oxygens_on_Si": 0.38, "share_of_its_oxygens_on_Hf": 0.38}, "Zr": {"effective_coordination_number": 4.94, "oxygen_bond_angstrom": 2.043, "share_of_its_oxygens_on_Si": 0.32, "share_of_its_oxygens_on_Hf": 0.48}}, "Si_O_Si_bridges": 44, "oxygens_on_one_Si": 8, "O_O_bonds": 0}, "structure_from_the_learned_potentials": {"cell_angstrom": [10.5, 10.5, 29.0], "elements": "Si Si Si O Si O Si O O O O Si Si Si Si O O Si O Si Si O O Si O Si O O Si O O Si O Si O Si Si O Si Si Si O O O O O O O O Si O O O O Si O O O O O O O O O O O O O O O O O O Hf Hf O O O O O O O O O Hf O O O O O O O O Hf O O O Hf O Hf O O Hf O Hf Hf Hf O O O Hf O O Hf Hf O O Hf O O Hf Hf O O O Hf Hf O O Hf Hf O Hf O O O O Hf Hf O O Hf O O Ga O Zr Zr Zr O O O O Zr O O O Zr Ga O O O Zr O O O O", "tags": "10111100011101110101110110100110100001000111000001010100100100000101011121111211211122212221211122121122112222222211222211212111121121211212122111111111111111111111111", "positions_angstrom": [[3.152, 5.888, 11.226], [4.583, 10.281, 6.146], [5.778, 6.946, 11.274], [9.021, 10.09, 11.978], [0.062, 9.624, 11.659], [8.353, 3.89, 10.085], [7.96, 3.932, 8.531], [3.571, 0.845, 5.388], [2.392, 4.998, 7.65], [2.551, 2.363, 10.062], [5.751, 6.895, 9.663], [8.364, 6.194, 11.821], [2.43, 1.911, 5.904], [5.054, 0.595, 11.166], [4.067, 3.022, 10.327], [3.962, 0.33, 10.018], [4.439, 0.126, 7.748], [1.483, 1.945, 11.3], [9.932, 1.533, 7.404], [9.228, 3.401, 11.343], [8.192, 0.75, 11.217], [4.319, 6.718, 11.984], [4.771, 2.489, 8.926], [0.407, 8.35, 14.542], [3.926, 4.508, 10.802], [3.667, 1.329, 8.55], [2.991, 6.612, 9.798], [2.744, 3.464, 5.476], [8.448, 7.494, 6.702], [6.278, 8.348, 11.846], [4.684, 0.021, 12.648], [3.612, 7.319, 6.433], [1.819, 5.705, 12.067], [7.721, 10.218, 5.964], [0.664, 5.128, 5.784], [2.115, 6.365, 8.481], [6.062, 6.389, 8.171], [9.004, 1.762, 15.62], [2.249, 4.91, 6.025], [8.604, 1.15, 8.258], [9.87, 1.815, 5.8], [0.243, 2.965, 11.055], [0.085, 8.621, 10.375], [8.827, 6.736, 10.366], [9.361, 3.34, 5.463], [0.924, 1.578, 5.335], [7.606, 2.42, 8.073], [9.434, 7.773, 7.98], [8.337, 8.736, 5.662], [9.99, 7.407, 9.456], [4.711, 6.505, 7.311], [4.859, 2.231, 11.524], [7.852, 10.403, 7.577], [6.646, 0.419, 10.907], [9.651, 4.77, 6.206], [9.295, 4.494, 7.779], [0.622, 6.321, 9.101], [6.132, 10.405, 5.619], [3.072, 6.178, 5.376], [8.36, 4.944, 15.601], [4.128, 8.732, 5.846], [7.008, 7.414, 7.396], [8.808, 6.131, 5.872], [6.715, 4.896, 8.161], [2.352, 7.602, 7.442], [0.632, 8.998, 13.059], [8.712, 0.802, 5.221], [0.962, 0.415, 11.232], [2.51, 1.845, 7.532], [8.958, 0.886, 9.788], [6.814, 5.757, 11.726], [9.333, 4.848, 12.172], [8.671, 1.664, 23.706], [0.38, 8.558, 18.409], [7.598, 6.983, 18.895], [4.428, 0.155, 17.885], [4.886, 5.606, 16.009], [8.641, 3.415, 21.752], [2.31, 2.206, 12.631], [6.497, 7.292, 14.599], [0.986, 8.65, 23.779], [9.638, 6.934, 18.073], [4.147, 5.104, 19.997], [7.129, 10.185, 14.568], [4.795, 5.152, 22.236], [8.674, 8.656, 23.715], [8.638, 10.403, 21.76], [1.942, 9.87, 18.345], [5.915, 3.406, 21.939], [3.425, 1.657, 23.718], [8.644, 6.914, 21.75], [4.674, 1.627, 20.063], [0.671, 6.908, 21.95], [3.372, 3.292, 19.617], [7.236, 0.151, 17.652], [7.316, 1.734, 19.686], [3.427, 8.647, 23.706], [7.385, 6.905, 23.332], [9.8, 10.343, 17.919], [10.051, 5.16, 22.237], [10.095, 8.958, 20.091], [3.645, 7.93, 17.472], [7.38, 3.41, 23.332], [3.392, 6.886, 21.758], [8.469, 3.513, 19.716], [3.411, 10.464, 19.639], [10.051, 8.655, 22.249], [3.386, 10.409, 21.761], [3.386, 3.396, 21.752], [3.425, 5.143, 23.712], [10.052, 1.658, 22.244], [0.984, 1.658, 23.774], [0.982, 5.158, 23.77], [7.382, 10.407, 23.34], [3.763, 7.002, 19.337], [6.777, 2.957, 17.071], [0.663, 3.408, 21.953], [2.136, 10.404, 23.349], [6.236, 8.653, 23.764], [0.664, 10.405, 21.966], [0.636, 1.748, 18.504], [5.89, 1.556, 18.275], [6.23, 5.156, 23.761], [9.588, 3.35, 17.943], [8.672, 5.164, 23.703], [1.405, 3.364, 15.602], [8.448, 10.42, 19.582], [4.544, 8.806, 15.258], [5.619, 6.86, 18.522], [2.134, 6.9, 23.343], [5.397, 7.378, 16.499], [1.023, 5.0, 16.556], [4.794, 1.657, 22.242], [1.612, 3.673, 18.792], [6.232, 1.663, 23.765], [4.338, 2.977, 17.84], [7.433, 8.757, 19.716], [4.803, 8.651, 22.239], [0.462, 5.347, 18.406], [5.91, 10.407, 21.955], [7.437, 7.559, 16.912], [2.135, 3.404, 23.341], [5.917, 6.902, 21.941], [9.972, 4.898, 20.119], [8.472, 3.318, 16.369], [9.471, 8.759, 15.27], [8.434, 10.485, 16.037], [3.114, 9.742, 16.413], [5.867, 9.026, 13.698], [1.664, 6.911, 18.952], [9.82, 1.618, 20.08], [3.268, 3.423, 15.025], [7.364, 5.03, 19.346], [5.066, 3.713, 16.019], [5.65, 2.71, 14.432], [2.133, 1.527, 19.812], [0.242, 6.721, 14.45], [4.01, 1.866, 13.705], [0.516, 5.334, 13.25], [0.38, 3.737, 14.02], [1.456, 8.807, 15.683], [8.658, 7.113, 13.07], [8.391, 6.83, 15.117], [3.426, 0.682, 15.115], [8.403, 2.171, 12.002], [4.31, 8.718, 20.151], [1.227, 1.688, 16.644]]}, "structure_after_r2SCAN": {"cell_angstrom": [10.5, 10.5, 29.0], "elements": "Si Si Si O Si O Si O O O O Si Si Si Si O O Si O Si Si O O Si O Si O O Si O O Si O Si O Si Si O Si Si Si O O O O O O O O Si O O O O Si O O O O O O O O O O O O O O O O O O Hf Hf O O O O O O O O O Hf O O O O O O O O Hf O O O Hf O Hf O O Hf O Hf Hf Hf O O O Hf O O Hf Hf O O Hf O O Hf Hf O O O Hf Hf O O Hf Hf O Hf O O O O Hf Hf O O Hf O O Ga O Zr Zr Zr O O O O Zr O O O Zr Ga O O O Zr O O O O", "tags": "10111100011101110101110110100110100001000111000001010100100100000101011121111211211122212221211122121122112222222211222211212111121121211212122111111111111111111111111", "positions_angstrom": [[3.182, 5.902, 11.22], [4.583, 10.281, 6.146], [5.819, 6.944, 11.278], [9.066, 10.085, 11.965], [0.101, 9.619, 11.627], [8.357, 3.867, 10.084], [7.96, 3.932, 8.531], [3.571, 0.845, 5.388], [2.392, 4.998, 7.65], [2.57, 2.355, 10.065], [5.765, 6.871, 9.669], [8.404, 6.19, 11.807], [2.43, 1.911, 5.904], [5.094, 0.588, 11.138], [4.079, 3.025, 10.325], [3.98, 0.328, 10.012], [4.439, 0.126, 7.748], [1.503, 1.933, 11.297], [9.932, 1.533, 7.404], [9.259, 3.394, 11.33], [8.236, 0.752, 11.212], [4.356, 6.725, 11.973], [4.771, 2.489, 8.926], [0.514, 8.361, 14.494], [3.935, 4.504, 10.817], [3.667, 1.329, 8.55], [3.01, 6.607, 9.784], [2.744, 3.464, 5.476], [8.448, 7.494, 6.702], [6.34, 8.354, 11.809], [4.739, 0.009, 12.614], [3.612, 7.319, 6.433], [1.849, 5.741, 12.06], [7.721, 10.218, 5.964], [0.664, 5.128, 5.784], [2.115, 6.365, 8.481], [6.062, 6.389, 8.171], [9.207, 1.781, 15.542], [2.249, 4.91, 6.025], [8.604, 1.15, 8.258], [9.87, 1.815, 5.8], [0.272, 2.958, 11.026], [0.102, 8.608, 10.352], [8.823, 6.724, 10.337], [9.361, 3.34, 5.463], [0.924, 1.578, 5.335], [7.606, 2.42, 8.073], [9.434, 7.773, 7.98], [8.337, 8.736, 5.662], [9.992, 7.396, 9.445], [4.711, 6.505, 7.311], [4.898, 2.228, 11.498], [7.852, 10.403, 7.577], [6.689, 0.43, 10.893], [9.651, 4.77, 6.206], [9.295, 4.494, 7.779], [0.626, 6.311, 9.099], [6.132, 10.405, 5.619], [3.072, 6.178, 5.376], [8.45, 4.956, 15.539], [4.128, 8.732, 5.846], [7.008, 7.414, 7.396], [8.808, 6.131, 5.872], [6.715, 4.896, 8.161], [2.352, 7.602, 7.442], [0.718, 8.993, 13.004], [8.712, 0.802, 5.221], [0.987, 0.406, 11.18], [2.51, 1.845, 7.532], [8.987, 0.888, 9.778], [6.849, 5.761, 11.75], [9.364, 4.842, 12.14], [8.804, 1.629, 23.627], [0.507, 8.522, 18.324], [7.726, 6.956, 18.822], [4.583, 0.118, 17.822], [5.023, 5.59, 15.894], [8.773, 3.379, 21.672], [2.329, 2.156, 12.637], [6.636, 7.336, 14.546], [1.119, 8.615, 23.7], [9.764, 6.898, 17.961], [4.274, 5.073, 19.915], [7.227, 10.235, 14.542], [4.928, 5.117, 22.157], [8.807, 8.621, 23.636], [8.771, 10.368, 21.68], [2.099, 9.789, 18.303], [6.048, 3.37, 21.86], [3.558, 1.621, 23.639], [8.776, 6.879, 21.671], [4.815, 1.596, 19.987], [0.803, 6.873, 21.871], [3.506, 3.263, 19.546], [7.389, 0.153, 17.574], [7.44, 1.713, 19.61], [3.559, 8.612, 23.627], [7.517, 6.87, 23.253], [9.931, 10.297, 17.83], [10.184, 5.125, 22.158], [10.24, 8.915, 20.008], [3.776, 7.894, 17.394], [7.512, 3.374, 23.253], [3.524, 6.85, 21.679], [8.598, 3.48, 19.646], [3.558, 10.428, 19.57], [10.184, 8.62, 22.17], [3.518, 10.374, 21.682], [3.519, 3.361, 21.673], [3.557, 5.108, 23.633], [10.184, 1.622, 22.165], [1.117, 1.623, 23.695], [1.114, 5.123, 23.691], [7.515, 10.372, 23.261], [3.889, 6.967, 19.262], [6.9, 2.918, 16.953], [0.796, 3.372, 21.874], [2.268, 10.368, 23.27], [6.368, 8.618, 23.684], [0.797, 10.37, 21.887], [0.775, 1.751, 18.442], [6.025, 1.535, 18.197], [6.363, 5.121, 23.682], [9.7, 3.309, 17.868], [8.804, 5.129, 23.624], [1.459, 3.245, 15.465], [8.586, 10.394, 19.502], [4.647, 8.779, 15.194], [5.755, 6.828, 18.452], [2.267, 6.864, 23.264], [5.521, 7.351, 16.428], [1.111, 4.848, 16.463], [4.927, 1.622, 22.163], [1.744, 3.657, 18.751], [6.365, 1.627, 23.686], [4.475, 2.954, 17.77], [7.575, 8.736, 19.632], [4.935, 8.616, 22.16], [0.582, 5.306, 18.31], [6.043, 10.371, 21.876], [7.559, 7.564, 16.856], [2.268, 3.368, 23.262], [6.049, 6.867, 21.862], [10.108, 4.864, 20.029], [8.594, 3.319, 16.278], [9.58, 8.786, 15.2], [8.587, 10.513, 15.968], [3.245, 9.723, 16.375], [5.967, 9.063, 13.675], [1.797, 6.852, 18.834], [9.954, 1.583, 19.999], [3.346, 3.406, 14.975], [7.501, 4.995, 19.262], [5.167, 3.696, 15.942], [5.739, 2.717, 14.335], [2.282, 1.494, 19.715], [0.334, 6.732, 14.451], [4.096, 1.865, 13.658], [0.545, 5.348, 13.234], [0.409, 3.718, 13.918], [1.574, 8.823, 15.612], [8.776, 7.116, 13.027], [8.514, 6.847, 15.099], [3.622, 0.675, 15.097], [8.451, 2.162, 12.01], [4.443, 8.676, 20.074], [1.399, 1.606, 16.599]]}, "run_times": ["melt and quench of 2 cells with the learned potential PET-MAD, 64 runs (167 atoms): 3,161 to 8,061 s each on 4 vCPUs (AMD EPYC).", "r²SCAN relaxation, 128 runs (167 atoms): 102 to 1,540 s each on 16 vCPUs (AMD EPYC, Intel Xeon).", "HSE06 single point, 4 runs (167 atoms): 429 to 644 s each on 16 vCPUs (AMD EPYC)."]}